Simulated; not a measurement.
{"property": "core-level binding energies and their shifts (XPS)", "surface": "bare MgO(100)", "species": "SiHCl3 (trichlorosilane), adsorbed whole. Its Si is bonded to 1 O of the surface; 3 of its Cl are each bonded to 1 Mg of the surface. Within the slab 1 Mg–O bond opened.", "structure_from": "r²SCAN+rVV10 in our DFT code relaxed it, after a search with a learned potential. It's the lowest structure found in which the adsorbate stays whole, and its reactions, which may lead lower, weren't searched for. In that functional it lies at -1.49 eV from the clean slab and the free adsorbate.", "series": ["Core levels after adsorption of the chlorosilanes on bare MgO(100), changing the number of Cl", "Core levels after adsorption of SiHCl3 on bare oxides, changing the oxide"], "slab": "The slab was cut from the bulk crystal, with 3 planes, of which the lowest is held. Its back is bare and relaxed. Here its cell has 48 Mg, 48 O, Si, H and 3 Cl in all, on 1.41 nm², which makes 0.71 of the added species per nm².", "definition": "A binding energy is the energy that takes one electron out of that atom's core shell, with the other electrons relaxed and the nuclei held, as in the main line of an X-ray photoelectron spectrum (XPS). It counts from the clean face's vacuum level, with the substrate's own lines held where they are on the clean face, as spectra are aligned in practice. A measured spectrum counts from the sample's Fermi level, and so lies several eV lower, so it's the distances between the lines here, the substrate's included, that compare with one. A shift is this line less the other, so that a positive one is a higher binding energy. Its initial-state part is the change in the depth of the shell's Kohn–Sham level without a hole, and its final-state part is the rest, which is negative where the hole is better screened. Satellites, multiplets and vibrations are left out.", "method": "Plane-wave PAW DFT in VASP 6.6.1, in r²SCAN, HSE06 and PBEsol, all on that one structure, with a cutoff of 450 eV, real-space projectors, Gaussian smearing of 0.05 eV, the Γ point, and the Coulomb kernel cut off across the vacuum. The PAW files are Mg_GW, O, Si_GW, H and Cl_GW. Each energy is the difference of two self-consistent total energies, with and without the hole (ΔSCF). The hole is spherical and has no spin, and the rest of the core is frozen. The runs have no spin. The electron leaves the slab. Our own classical correction turns the thin slab, with a hole in every cell, into a thick solid with one hole. It treats the hole as a charge in a layered dielectric (after Komsa and Pasquarello, Phys. Rev. Lett. 110, 095505, 2013), whose permittivity is the slab's own answer to a field in r²SCAN. With a hole the bands' fillings are held, with few or no empty bands, so VASP's warnings of too few bands and of their order are expected. The energy is minimised until a step gains under 3 meV, or for at most 16 steps (twice, if those still gain over 30), in PBEsol from the ground state's orbitals, and then in each other functional from the last one's. That aims at the state which grows out of the ground state, though where the hole pulls an empty level down, electrons can drift into it. Charges are Bader's, from critic2, and count the hole's own. They're only a rough guide to a shift, since a hole makes its atom's basin swell, and the border between two atoms of one element moves easily. So a species' gain of Bader electrons overstates what the hole draws from the slab, most of all where its atom is bonded to the surface. A bond here is a distance within about 0.4 Å of the sum of two covalent radii.", "scale": "The calculation gives only differences, so each functional is made to match one measured line of each element, which no shift depends on: Si 2p3/2 at 107.1 eV in SiH4 gas (our estimate from the 107.3 eV that Ozaki et al., 2016 give for Si 2p, which we take for the doublet's centre); Cl 2p3/2 at 207.39 eV in HCl gas (as given by Beach, 1985); Mg 2p3/2 at 49.5 eV from the Fermi level in magnesium (as given by the X-Ray Data Booklet), with HSE06 made to match r²SCAN on MgCp2 gas instead; O 1s at 539.9 eV in H2O gas (as given by Ozaki et al., 2016). ", "known_errors": "Our lab check was on OH, water and small molecules on oxides, half of them on TiO₂. r²SCAN missed 14 measured shifts between two lines of one element in one sample by 0.30 eV on average, or 11% of their mean size (HSE06 by 0.31 eV and PBEsol by 0.29 eV), and by 1.1 at most, and had the right sign in 14 of the 14 of 0.2 eV or more. It missed 4 distances between lines of unlike elements by 0.34 eV on average, or 0.16% (HSE06 by 0.26 eV and PBEsol by 0.53 eV), and by 0.5 at most. That met our own marks. It had no case like this one, with such a species on this sort of substrate, so these values' errors may be larger. The scale of Mg is set in a metallic crystal, and carries over to other materials less well. On such scales r²SCAN's binding energies of gases were off from measurements by -0.1 to +0.1 eV for Sn, -1.2 to -0.3 eV for Ti, -1.1 to -0.3 eV for Cr, +0.3 to +0.4 eV for Fe and +0.2 to +0.9 eV for Co (at most 0.3%), and no other element was tested. A distance between such a line and another element's has that error too, and shifts between like compounds should be surer. On the molecules by which we chose the PAW files, r²SCAN's shifts differed on average from those of all-electron PySCF, whose whole core relaxes, by 0.18 eV for Si (7%; 6 molecules; 0.11 eV in the final-state part alone), 0.09 eV for Cl (3%; 7 molecules; 0.03 eV in the final-state part alone), 0.29 eV for Mg (12%; 4 molecules; 0.07 eV in the final-state part alone) and 0.03 eV for O (2%; 8 molecules; 0.05 eV in the final-state part alone). In tests on a few insulators and semiconductors, a line moved by 0.03 eV on average and 0.16 at most with the holes twice as far apart, at the same coverage (21 holes, in PBEsol); by 0.03 eV on average and 0.10 at most with a thicker slab (9 holes, in PBEsol); by 0.01 eV on average and 0.08 at most with a finer k-mesh (15 holes, in PBEsol); by 0.03 eV on average and 0.13 at most with a cutoff of 600 eV and exact projectors (9 holes, in r²SCAN). Between our thin slabs of one compound, the distance of the substrate's own lines from each other varies by up to about 0.4 eV (0.7 in SrTiO₃). No shift of a surface species from a free molecule was checked against measurements, and such a one also has the error of the face's vacuum level. The lines are for this coverage, and include the field of the species in the other cells. In three PBEsol tests outside metals, a quarter of the coverage moved a line by 0.14 to 0.37 eV, or 14 to 27% of the species' change to the vacuum level. A line also depends on its structure: bonds 0.02 Å shorter moved one molecule's Hf 4f by 0.22 eV.", "substrate": {"about": "Its own lines are of a hole on one atom near the clean slab's middle, which is only 2 Å under its outermost atoms, moved by their initial-state shifts to the mean of that element's atoms there.", "binding_energy_eV": {"Mg 2p3/2": {"r²SCAN": 53.14, "HSE06": 53.14, "PBEsol": 53.01}, "O 1s": {"r²SCAN": 533.87, "HSE06": 533.69, "PBEsol": 534.04}}, "electronic_permittivity_in_the_slab's_middle_in_r²SCAN": 3.1, "change_of_the_vacuum_level_from_the_clean_face's_in_r²SCAN_eV": 0.94}, "lines": [{"line": "Si 2p3/2", "atom": "Si1", "which_is": "Si in SiHCl3, bonded to H and 3 Cl, and to O of the surface", "atoms_like_it_with_itself": 1, "bond_lengths_ang": {"H": [1.47], "Cl": [2.11, 2.29, 2.29], "surface O": [1.66]}, "height_over_the_clean_face's_outermost_heavy_atom_ang": 2.3, "binding_energy_eV": {"r²SCAN": 107.13, "HSE06": 107.17, "PBEsol": 106.96}, "shifts": [{"from": "free SiHCl3's Si bonded to H and 3 Cl", "eV": {"r²SCAN": -2.41, "HSE06": -2.43, "PBEsol": -2.43}, "initial-state_part_in_r²SCAN_eV": -1.31, "final-state_part_in_r²SCAN_eV": -1.1}], "in_r²SCAN": {"bader_charge_without_and_with_the_hole_e": [2.85, 2.24], "species'_gain_of_bader_electrons_with_the_hole": 0.29, "correction_for_the_hole's_images_already_included_eV": 2.19}}, {"line": "Cl 2p3/2", "atom": "Cl2", "which_is": "Cl in SiHCl3, bonded to Si, and to Mg of the surface", "atoms_like_it_with_itself": 2, "bond_lengths_ang": {"Si": [2.29], "surface Mg": [2.49]}, "height_over_the_clean_face's_outermost_heavy_atom_ang": 2.6, "binding_energy_eV": {"r²SCAN": 203.19, "HSE06": 203.11, "PBEsol": 203.23}, "shifts": [{"from": "free SiHCl3's Cl bonded to Si", "eV": {"r²SCAN": -3.41, "HSE06": -3.48, "PBEsol": -3.36}, "initial-state_part_in_r²SCAN_eV": -2.21, "final-state_part_in_r²SCAN_eV": -1.2}], "in_r²SCAN": {"bader_charge_without_and_with_the_hole_e": [-0.8, -0.02], "species'_gain_of_bader_electrons_with_the_hole": 0.13, "correction_for_the_hole's_images_already_included_eV": 2.22}}, {"line": "Cl 2p3/2", "atom": "Cl3", "which_is": "Cl in SiHCl3, bonded to Si, and to Mg of the surface", "atoms_like_it_with_itself": 1, "bond_lengths_ang": {"Si": [2.11], "surface Mg": [2.75]}, "height_over_the_clean_face's_outermost_heavy_atom_ang": 2.8, "binding_energy_eV": {"r²SCAN": 204.21, "HSE06": 204.15, "PBEsol": 204.2}, "shifts": [{"from": "free SiHCl3's Cl bonded to Si", "eV": {"r²SCAN": -2.4, "HSE06": -2.44, "PBEsol": -2.39}, "initial-state_part_in_r²SCAN_eV": -1.24, "final-state_part_in_r²SCAN_eV": -1.16}], "in_r²SCAN": {"bader_charge_without_and_with_the_hole_e": [-0.77, -0.02], "species'_gain_of_bader_electrons_with_the_hole": 0.13, "correction_for_the_hole's_images_already_included_eV": 2.24}}, {"line": "Mg 2p3/2", "atom": "Mg4", "which_is": "surface Mg bonded to 5 O, and to Cl of the species", "atoms_like_it_with_itself": 3, "bond_lengths_ang": {"O": [2.01, 2.11, 2.11, 2.17, 2.3], "species Cl": [2.49]}, "height_over_the_clean_face's_outermost_heavy_atom_ang": 0.1, "binding_energy_eV": {"r²SCAN": 53.9, "HSE06": 53.94, "PBEsol": 53.74}, "shifts": [{"from": "the substrate's own line", "eV": {"r²SCAN": 0.76, "HSE06": 0.79, "PBEsol": 0.73}, "initial-state_part_in_r²SCAN_eV": 0.6, "final-state_part_in_r²SCAN_eV": 0.16}], "in_r²SCAN": {"bader_charge_without_and_with_the_hole_e": [1.68, 2.27], "range_of_the_like_atoms'_initial-state_shifts_from_this_one_eV": [0.0, 0.19], "correction_for_the_hole's_images_already_included_eV": 1.96}}, {"line": "O 1s", "atom": "O5", "which_is": "surface O bonded to 4 Mg, and to Si of the species", "atoms_like_it_with_itself": 1, "bond_lengths_ang": {"Mg": [2.25, 2.3, 2.3, 2.36], "species Si": [1.66]}, "height_over_the_clean_face's_outermost_heavy_atom_ang": 0.6, "binding_energy_eV": {"r²SCAN": 535.96, "HSE06": 535.82, "PBEsol": 536.0}, "shifts": [{"from": "the substrate's own line", "eV": {"r²SCAN": 2.09, "HSE06": 2.13, "PBEsol": 1.96}, "initial-state_part_in_r²SCAN_eV": 2.12, "final-state_part_in_r²SCAN_eV": -0.03}], "in_r²SCAN": {"bader_charge_without_and_with_the_hole_e": [-1.68, -0.98], "correction_for_the_hole's_images_already_included_eV": 2.06}}, {"line": "Mg 2p3/2", "atom": "Mg6", "which_is": "surface Mg bonded to 5 O", "atoms_like_it_with_itself": 1, "bond_lengths_ang": {"O": [2.02, 2.06, 2.06, 2.06, 2.07]}, "height_over_the_clean_face's_outermost_heavy_atom_ang": -2.2, "binding_energy_eV": {"r²SCAN": 53.62, "HSE06": 53.63, "PBEsol": 53.46}, "shifts": [{"from": "the substrate's own line", "eV": {"r²SCAN": 0.47, "HSE06": 0.48, "PBEsol": 0.45}, "initial-state_part_in_r²SCAN_eV": 0.48, "final-state_part_in_r²SCAN_eV": -0.01}], "in_r²SCAN": {"bader_charge_without_and_with_the_hole_e": [1.66, 2.26], "correction_for_the_hole's_images_already_included_eV": 1.8}}], "agreement_of_the_functionals": {"shifts_whose_sign_they_agree_on": 6, "shifts_whose_sign_they_disagree_on": 0, "their_mean_span": "0.08 eV, or 4% of the shifts' mean size"}, "clean_face's_top_atoms'_binding_energies_in_r²SCAN_eV": ["O bonded to 5 Mg, 0.0 Å deep: 533.71", "Mg bonded to 5 O, 0.0 Å deep: 53.87"], "structure": {"about": "In Å, with z along the outward normal. The atoms with lines are numbered, and the rest of the species and the slab's nearest atoms follow.", "cell_ang": [[11.866, 0.0, 0.0], [0.0, 11.866, 0.0], [0.0, 0.0, 18.0]], "atoms": ["Si1 0.00 0.00 0.00", "Cl2 1.64 -1.57 0.30", "Cl3 -1.45 -1.45 0.52", "Mg4 -1.55 1.62 -2.19", "O5 0.07 0.07 -1.66", "Mg6 0.03 0.03 -4.51", "H 0.88 0.88 0.78", "Cl -1.57 1.64 0.30", "O -2.97 3.04 -2.34", "O 0.03 0.03 -6.53", "O -1.42 -1.42 -4.36", "O -1.42 1.49 -4.36", "O 1.49 -1.42 -4.36", "O 1.49 1.49 -4.37", "O -2.93 0.02 -2.32", "O 0.05 2.99 -2.31", "Mg 1.59 1.59 -2.29", "Mg 1.62 -1.55 -2.19", "Mg -1.55 -1.55 -2.23", "Mg -1.45 -1.45 -6.49", "Mg -1.45 1.52 -6.49", "Mg 1.52 -1.45 -6.49", "Mg -4.43 1.52 -2.32", "Mg -1.45 4.50 -2.32", "Mg 1.52 1.52 -6.49", "Mg -2.93 0.03 -4.38", "Mg -2.94 3.00 -4.41", "Mg 0.03 -2.93 -4.38", "Mg 0.03 3.00 -4.39", "Mg 3.00 0.03 -4.39", "O 2.99 0.05 -2.31", "O 0.02 -2.93 -2.32"]}, "run_times": ["the ground state of a slab in VASP, in PBEsol and then r²SCAN and then HSE06, with its answer to a field (101 atoms): 616 s on 16 vCPUs (AMD EPYC).", "a core hole of a slab in VASP, in PBEsol and then r²SCAN and then HSE06, 6 runs (101 atoms): 290 to 374 s each on 16 vCPUs (AMD EPYC, Intel Xeon)."]}